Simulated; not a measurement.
{"formula": "Ba3CaTe4", "space_group": "Cmmm", "property": "spin–orbit splittings at the band edges", "method": {"name": "r²SCAN with spin–orbit coupling", "program": "dft", "known_error": "In our tests on 11 semiconductors with no atom heavier than tellurium, r²SCAN's split-off energies were typically 5% under the measured ones (in Carrier and Wei, arXiv:cond-mat/0403409), while its gaps are usually too narrow, and its spin splittings have had only one test against measurement (Sakano et al., arXiv:1205.3005)."}, "notes": ["The bands, and so the gap, were made self-consistent with spin–orbit coupling, with no atom moved.", "The crystal has an inversion, which with time reversal keeps every level twofold, so no band's spins are split.", "Coordinates of k are in the reciprocal axes of the conventional cell.", "The remaining notes are on the crystal's structure and ground state.", "The gap in r²SCAN+rVV10 is typically 20 to 30% too narrow, by our tests.", "With spin–orbit coupling a gap in r²SCAN+rVV10 is usually too narrow, so it needn't be nearer the real one than the gap without."], "values": {"r²SCAN_gap_without_the_coupling_eV": 1.88, "r²SCAN_gap_with_the_coupling_eV": 1.62, "valence_top_at": "Γ", "conduction_bottom_at": "zone-boundary point k = (0, 1, 0.5)", "valence_spin_splitting_meV": 0, "valence_spin_splitting_coefficient_α_eV_Å": 0, "conduction_spin_splitting_meV": 0, "conduction_spin_splitting_coefficient_α_eV_Å": 0}, "structure": {"cell": {"a": 9.707, "b": 13.72, "c": 4.851}, "sites": [["Ba", "2a", 0, 0, 0], ["Ba", "4f", 0.25, 0.25, 0.5], ["Ca", "2b", 0.5, 0, 0], ["Te", "4h", 0.2665, 0, 0.5], ["Te", "4i", 0, 0.2587, 0]], "relaxed_in": "r²SCAN+rVV10", "starting_structure": "a calculated one from the Alexandria database"}, "ground_state": {"method": "r²SCAN+rVV10", "program": "dft", "energy_above_hull_meV_per_atom": 35, "magnetic_order": "none"}, "notes_on_the_results": {"notes": ["Without the coupling, the valence edge at Γ has three levels within 9.9 meV. With it, the second pair of levels there lies 9.5 meV lower than the first, and the third 571 meV lower. The closest fit to one threefold level has a split-off energy of 567 meV. That doesn't count as a value, since without the coupling another level lies 519 meV lower, and the coupling here may be strong enough to mingle the two.", "Without the coupling, the conduction edge isn't a threefold level that lies clear of the other bands, so it gets no split-off energy."]}, "run_times": {"this_property": ["r²SCAN single point, 2 runs (8 atoms): 9 s (32 k-points) and 14 s (120 k-points) on 4 vCPUs (AMD EPYC).", "r²SCAN single point with band energies, 2 runs (8 atoms, 32 k-points): 12 s (bands at 18 k-points) and 20 s (bands at 45 k-points) on 4 vCPUs (AMD EPYC).", "r²SCAN+SOC single point with band energies (8 atoms, 32 k-points, with a search for the band edges over many further k-points): 17 s on 16 vCPUs (AMD EPYC).", "Together these used 8.2 vCPU-minutes."]}}